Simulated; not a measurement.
{"formula": "Y4Ga2O9", "space_group": "P2_1/c", "property": "point defect", "of": {"defect": "Ga on Y's site", "site": ["Y", "4e", 0.2741, 0.1001, 0.7995]}, "method": {"name": "HSE06 supercell at one k-point, with the atoms held where r²SCAN left them after a search in PBEsol, and corrected for its size", "program": "VASP 6.6.1, with our DFT code for the band gap and the permittivities, and pydefect 0.10.1 for the correction", "known_error": "This sort of defect wasn't checked systematically, but donors' levels deeper than 0.1 eV were 0.3 eV from measured ones on average, and anion vacancies' 0.5 eV; it binds localised holes less deeply than our study in r²SCAN, by up to 2 eV in the widest gaps."}, "notes": ["VASP then ran HSE06 on six of the defect's structures and on the perfect cell, with the atoms held. Those are the states that were stable in r²SCAN or might become so, and the hybrid hasn't tested any other charge. The valence-band top is the perfect cell's highest level, moved by r²SCAN's step from its k-point to the true top, and the gap of 5.3 eV is HSE06's by our DFT code.", "An electron that might trap itself beside it wasn't sought. Only the nearest neighbours are listed, so longer bonds may be left out.", "The remaining notes are on the crystal's structure and ground state.", "The gap in r²SCAN is typically 20 to 30% too narrow, by our tests."], "caution": "Some of these results are doubtful; see the notes after them.", "structure": {"cell": {"a": 7.359, "b": 10.535, "c": 11.307, "beta": 107.87}, "sites": [["Y", "4e", 0.0841, 0.115, 0.4095], ["Y", "4e", 0.236, 0.6183, 0.7201], ["Y", "4e", 0.2741, 0.1001, 0.7995], ["Y", "4e", 0.4079, 0.6309, 0.058], ["Ga", "4e", 0.0851, 0.6729, 0.3914], ["Ga", "4e", 0.4463, 0.1678, 0.1209], ["O", "4e", 0.0251, 0.5149, 0.3266], ["O", "4e", 0.0351, 0.2345, 0.7478], ["O", "4e", 0.1179, 0.7393, 0.5455], ["O", "4e", 0.1882, 0.0058, 0.6052], ["O", "4e", 0.3136, 0.2356, 0.9719], ["O", "4e", 0.3213, 0.7315, 0.387], ["O", "4e", 0.3342, 0.0009, 0.3915], ["O", "4e", 0.4333, -0.0018, 0.141], ["O", "4e", 0.4783, 0.2467, 0.7688]], "relaxed_in": "r²SCAN", "starting_structure": "a calculated one from the Materials Project"}, "values": {"host_band_gap_eV": 5.34, "stable_charges": null, "transition_levels": [{"charges": "+3/+1", "above_valence_band_eV": null, "below_conduction_band_eV": null}, {"charges": "+1/0", "above_valence_band_eV": null, "below_conduction_band_eV": null}, {"charges": "0/-2", "above_valence_band_eV": null, "below_conduction_band_eV": null}]}, "ground_state": {"method": "r²SCAN", "program": "our DFT code", "energy_above_hull_meV_per_atom": 29, "magnetic_order": "none"}, "notes_on_the_results": {"notes": ["Charges from +4 to −2 were calculated, in a supercell of 120 atoms whose images lie 11.4 Å apart. There, at one mean-value k-point, away from Γ, VASP relaxed 28 defect structures with PBEsol, and then, with r²SCAN, the best at each charge that the defect held. A relaxation stops, often at its first step in the second functional, once it is predicted to gain under 4 meV more in the first or 8 meV in the second, and that gain is counted. One that runs out of steps may have up to 50 meV left. The size correction (after Kumagai and Oba) uses a static permittivity of 12.8 to 14.7 by axis. Of three sites it is on the one that is lowest at a charge of 0, by 0.21 and 0.54 eV in PBEsol. Its other charges were started only there, and on another site its levels may differ. Of the four sites that Y has, only three were calculated.", "The study in r²SCAN has these doubts. At a charge of −2, but for the move of the conduction-band bottom to HSE06's, electrons are bound hardly more deeply than in the perfect crystal, if at all, and may lie on the host. So that charge isn't counted. By this method a hole also traps itself in the perfect crystal, by 0.83 eV, so no more than the rest of its depth binds it to the defect. Whether a charge more negative than 0 is stable isn't known, since that turns on an energy that this method can't give. The hybrid ran only on its structures, so a level beside a charge of −2 isn't settled here either.", "As the Fermi level rises through the gap, the defect's charge seems to go from +3 to +1, then 0, then −2. (+3/+1) isn't settled: at a charge of +2, a further electron may well be held like the one before it, but this method can't show by how much. Whatever that state's energy, the charges +3 and +1 cross 0.11 eV above the valence-band top and 5.23 eV below the conduction-band bottom. The charge of +1 may not be stable at all, since the state at a charge of +2 may lie lower. (+1/0) isn't settled, and came out 0.71 eV above the valence-band top and 4.62 eV below the conduction-band bottom. (0/−2) isn't settled, and came out 4.65 eV above the valence-band top and 0.69 eV below the conduction-band bottom. It takes more than one electron at once (negative U), and there the charge −1 lies 0.37 eV higher.", "Counting from the valence-band top, the study from r²SCAN's energies, in the same gap, has (+1/0) at 1.11 eV; (0/−2) at 4.59 eV. That study's energy at a charge of +1 isn't plain r²SCAN's, whose self-interaction tends to spread a carrier. The trapped hole's energy is taken from its orbital, as calculated in the same structure without that carrier. Not all of that study's levels are settled.", "At a charge of 0, it has 5 O at 1.93 to 2.10 Å, where Y had 6 O at 2.19 to 2.36 Å (of which 1 O is now 2.82 Å away), and lies 0.4 Å off the site. At a charge of +1, with one unpaired electron and 77% of the atoms' spin on one O, it has 5 O at 1.94 to 2.08 Å, where Y had 6 O at 2.19 to 2.36 Å (of which 1 O is now 2.83 Å away), and lies 0.4 Å off the site. At a charge of −2, it has 3 O at 2.04 to 2.28 Å, where Y had 6 O at 2.19 to 2.36 Å (of which 3 O are now 2.69 to 3.22 Å away), and one O atom has moved 1.0 Å away from the defect's site. At a charge of +3, with one unpaired electron and 73% of the atoms' spin on one O, it has 5 O at 1.84 to 2.21 Å, where Y had 6 O at 2.19 to 2.36 Å (of which 1 O is now 3.10 Å away), and lies 0.8 Å off the site, and 2 O atoms have moved 1.0 to 1.2 Å off their sites, and two O have formed a bond of 1.54 Å.", "At a charge of +3, HSE06 leaves a force of 0.9 eV/Å, net of any in the perfect cell, on an atom, so that state might gain up to some tenths of an eV by relaxing. With self-interaction taken out, the study in r²SCAN traps a hole 1.11 eV from the valence-band top, at a charge of +1. Methods can differ by half an eV or more on such a carrier, even on one structure.", "HSE06 often makes so wide a gap too narrow, by a few tenths of an eV or, in the widest, by over 2 eV, so levels may lie further from one edge or both than is given, and one just inside the true gap may be missed."]}, "run_times": {"this_property": ["Our DFT code, r²SCAN single point (60 atoms, 12 k-points): 13 s on 16 vCPUs (Intel Xeon).", "Our DFT code, HSE06 single point with band energies (60 atoms, 6 k-points, bands at 1 k-point): 2.7 min on 32 vCPUs (Intel Xeon).", "Our DFT code, r²SCAN single point with band energies (60 atoms, 24 k-points, bands at 4 k-points): 22 s on 16 vCPUs (Intel Xeon).", "Our DFT code, r²SCAN DFPT Γ-point phonons, permittivity and Born charges with their ground state (60 atoms, 12 k-points, further k-points of its own for the field's response): 8.4 min on 16 vCPUs (Intel Xeon).", "pydefect, finite-size charge corrections, 44 runs: 2 to 6 s each on 4 vCPUs, summing to 2.2 min.", "Its runs, timed or not, include those on the perfect crystal, and the semilocal search for the defect's structures."]}}